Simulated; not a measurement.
{"formula": "CsCeAgSe3", "space_group": "P2_1/m", "property": "Bader charges", "method": {"name": "r²SCAN+rVV10, with Bader's analysis of the density", "program": "our DFT code", "known_error": "In our tests on over 100 crystals, our DFT code's and VASP's mean charges of an element differed by 0.01 e in the median, and by about 0.3 e at most, in perchlorates, where our DFT code's match a calculation with all the electrons."}, "notes": ["Sites are numbered by element in the order of the structure's list, and are given only where an element's atoms differ by 0.05 e or more.", "A Bader charge is not an oxidation state: in a salt it's usually smaller, and in an alloy it also counts how the atoms share the space.", "Our own script averages the atoms' charges, and gives any maximum of the density on a bond between two like atoms of a non-metal or metalloid to those atoms.", "The remaining notes are on the crystal's structure and ground state.", "r²SCAN leaves the 4f electron of trivalent Ce at the Fermi level, which can make an insulator a metal. A partly filled 4f shell has several states in r²SCAN, and a calculation can end in one that is up to 0.1 eV per atom above the lowest.", "r²SCAN+rVV10 puts Cu's and Ag's filled d levels too high, so such a compound's gap is typically 0.6 to 1.1 eV too narrow, and can close."], "caution": "The crystal's structure or ground state is in some doubt; see the notes after the results.", "structure": {"cell": {"a": 9.27, "b": 4.3, "c": 10.144, "beta": 110.37}, "sites": [["Cs", "2e", 0.2257, 0.25, 0.2625], ["Ag", "2e", 0.0775, 0.25, 0.5967], ["Ce", "2e", 0.6866, 0.25, 0.1552], ["Se", "2e", 0.1199, 0.25, 0.8692], ["Se", "2e", 0.5273, 0.25, 0.8543], ["Se", "2e", 0.7688, 0.25, 0.447]], "relaxed_in": "r²SCAN+rVV10", "starting_structure": "a calculated one from the Alexandria database"}, "values": {"mean_charges_e": {"Cs": 0.8, "Ag": 0.22, "Ce": 1.83, "Se": -0.95}, "charges_of_unlike_sites_e": {"Se1": -0.98, "Se2": -1.05, "Se3": -0.82}, "mean_basin_volumes_Å3": {"Cs": 38.1, "Ag": 20.5, "Ce": 19.5, "Se": 35.8}}, "ground_state": {"method": "r²SCAN+rVV10", "program": "our DFT code", "energy_above_hull_meV_per_atom": 37, "magnetic_order": "none"}, "notes_on_the_results": {"notes": ["The basins leave out 2% of the cell, where the density is under 0.001 electrons per bohr³.", "The remaining notes are on the crystal's structure and ground state.", "The crystal lies 37 meV per atom above another structure of this formula, one built by analogy with a form of CsAgUSe₃, in space group Cmcm.", "Its Ce comes out tetravalent, with no moment, which is doubtful in a compound without N, O, F or Cl: in our tests Ce was trivalent in all 30 such compounds that had a gap and a measured structure, though most of their formulas ask for that. So the real crystal, if it exists, may have moments on Ce, and then a narrower gap or none, whatever the method's usual error."]}, "run_times": {"this_property": ["Our DFT code, r²SCAN+rVV10 single point with Bader charges (12 atoms, 120 k-points): 30 s on 16 vCPUs (Intel Xeon)."]}}